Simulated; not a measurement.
{"reaction": "[Au(SO₄)(H₂O)₃]⁺ + SO₄²⁻ ⇌ [Au(SO₄)₂(H₂O)₂]⁻ + H₂O", "what": "Binding of SO₄²⁻, to give Au(III) with 2 × sulfate, at a net charge of −1", "ligand": {"name": "sulfate", "as_a_neutral_molecule": "H₂SO₄", "SMILES_without_its_movable_protons,_and_with_its_donors_numbered": "[O-:1]S([O-:2])(=[O:3])=[O:4]"}, "about": "An equilibrium in water at 25 °C and infinite dilution, of the sort that decides what wet etches, cleans and polishes dissolve and keep in solution. A complex here has one central atom, and is given in its lowest form found, with whatever number of bound waters that has. Ions and ligands are crossed to fill series, so many of these species would really precipitate, polymerise or react further, or form too slowly to be seen, and none of that is considered.", "series": ["Binding of SO₄²⁻, to give M(III) with 2 × sulfate, at a net charge of −1", "Binding of L, with a charge of −2, to give Au(III) with 2 × L, at a net charge of −1", "Binding of SO₄²⁻, to give Au(III) with n × sulfate, at a net charge of +3 − 2n"], "method": {"solvent": "There are two models of the water, both inside a continuum. The fuller one gives each solute 12 explicit outer waters, beyond any that are bound to its centre. The other has no outer waters. The continuum has no hydrogen bonds, and hydrates small or highly charged ions too weakly, so without outer waters a reaction that neutralises charge is often too favourable by many powers of ten.", "structures": "The learned potential OrbMol-v2, with a cheap continuum and corrections from DFT, searched the number of bound waters, the donors, the protons' places, the shape and the conformation. The lowest forms were then relaxed in B3LYP-D4 by PySCF, in C-PCM water with SMD's radii, with def2-SVP on H to F, def2-TZVP on heavier atoms (less the main groups' f functions), and diffuse functions on N, chalcogens and halogens. They were ranked by their free energy in ωB97M-V, the main method, less 8 kJ/mol for each bound water, which is our estimate of its gain from outer waters. The lowest was given outer waters, as were any close second and any likely form with one or two more bound waters, which may last only among outer ones. The lowest of those was then taken, by that method and the potential's vibrations, or by DFT's own where those were in doubt. It's used in every method. The model with no outer waters uses the form from which that cluster was begun, which needn't be its own lowest. Except under its clusters, a species is described below as it is with no outer waters.", "outer_waters": "The learned potential searched about 250 arrangements of the outer waters on that form, and B3LYP-D4 relaxed the whole of the likeliest cluster in which the solute keeps its protons and ligands. Its vibrations are from one-sided differences of DFT's forces, less the potential's estimate of their anharmonic error. A solute X has the chemical potential of X(H₂O)₁₂, less that of (H₂O)₁₂ at a twelfth of the liquid's concentration. One minimum so stands for the liquid's many arrangements. Bound waters may come off as it relaxes, which leaves more than 12 outer ones, and those further ones are subtracted at water's own chemical potential. The solute's conformation isn't searched again among the waters, so it may keep an inner hydrogen bond that they would really open. A free ligand, or an ion with only water's ligands, usually has the mean of two or three independent searches. Any CCSD(T) value with outer waters is ωB97M-V's, plus what CCSD(T) changes in the reaction without them, in which each proton is for this counted as H₃O⁺ less H₂O. There is none if a species has another form among the waters.", "free_energies": "All methods share the terms for nuclear motion: a rigid rotor with B3LYP-D4's unscaled harmonic vibrations, from differences of its forces, with Grimme's free-rotor entropy for modes under about 100 cm⁻¹. Small imaginary wavenumbers, which waters' nearly free turns often give, count as real. The terms include the spin's multiplicity and the symmetry number, which for a complex and its clusters is that of its donors on the nearest ideal polyhedron, halved if it's chiral and its ligand isn't. A linear complex has the whole molecule's, if that is larger. Other forms, conformers and orbital degeneracy aren't counted. Solutes are at 1 mol/L, and water is the pure liquid.", "stand_ins": "So it searched again, with a closed-shell element standing in for the centre, for the forms and outer waters of [Au(SO₄)₂(H₂O)₂]⁻. DFT relaxed both results with the real element, and the second was taken if it was clearly lower or a new form.", "energies": "Final energies are single points by PySCF, in the def2-TZVPD basis with density fitting, in SMD's continuum of water at 25 °C, with SMD18's radii for Br and I and at least 2 Å for each metal. Elements past Kr have def2's scalar-relativistic core potentials, and there is no other relativity, no spin–orbit coupling and no counterpoise correction. The second continuum is C-PCM, with 1.2 times the van der Waals radii (1.32 Å for H, and at least 2.4 Å for metals) and no surface tensions. The values in a vacuum are on the same structures. There most ions with two or more negative charges don't bind their last electrons, which only the basis holds in. CCSD(T) is a composite estimate of its basis limit in a vacuum, with ωB97M-V's solvation energy added: Hartree–Fock in quadruple zeta, MP2's correlation extrapolated from triple and quadruple zeta (both by PySCF), and Psi4's DLPNO-CCSD(T) less its local MP2 in triple zeta, with its normal cut-offs, but for a tight one on pairs and looser ones on triples. The bases are jun-cc-pV(n+d)Z for H, B to F and Al to Cl, cc-pwCVnZ for the d block, and aug-cc-pwCVnZ less its highest diffuse shell for the heavier p block, with core potentials from Cu on. The d block's outer cores and the heavier p block's d shells are correlated, and other cores are frozen. On 14 small reactions of ours, the local approximation was 0.014 eV (0.6% of their mean size) from canonical CCSD(T) on average, and at most 0.04 eV (3%), and bound every complex a little too weakly.", "water": "With outer waters, a water molecule's chemical potential is the step from (H₂O)₁₂ to (H₂O)₁₃, by the means of about 16 searches of each. Without them, it's that of one molecule in the continuum, at 55.34 mol/L.", "properties": "Charges, spins and Wiberg's bond orders are of ωB97M-V's orbitals in SMD, in intrinsic atomic orbitals that are built on the free atoms' Hartree–Fock orbitals. The frontier levels are that calculation's too, where the lowest empty one is often a diffuse state, and the dipole is about the centre of mass.", "tests": "Of 464 species that were searched again with twice the starts, 13 came out over 14 kJ/mol lower with outer waters, which is 2.5 powers of ten in a constant, and 13 as much higher. The largest fall was 25 kJ/mol. Of 925 searches of outer waters on ions that had several, 1 ended over 25 kJ/mol above their middle one, or the lower of two. Such a stray is left out, but wouldn't be noticed in a complex with a ligand, which nearly always has only one. In 189 reactions with no outer waters, ωB97M-V/def2-QZVPPD was 2.9 kJ/mol from the main method on average (4.2% of their free energies' mean size). In 189 reactions with no outer waters, ωB97M-V by Psi4 was 0.9 kJ/mol from the main method on average (1.3% of their free energies' mean size).", "runs": "The runs below include those on rival forms, whose warnings needn't apply to the forms that are used."}, "results": [{"model": "with 12 outer waters", "equation": "[Au(SO₄)(H₂O)₃]⁺ + SO₄²⁻ ⇌ [Au(SO₄)₂(H₂O)₂]⁻ + H₂O", "known_error": "Against 553 binding constants that were measured, or follow from measured constants, ωB97M-V's values with 12 outer waters were 2.5 powers of ten off on average (50% of their mean size), with a mean error of +1.8. The other methods' average misses were: PBE0-D3(BJ) 3.3, r²SCAN-D4 2.9, CCSD(T) 2.5 (on 131). Between like-charged cases that differ only in the ion or the ligand, the 2741 changes were off by 67% of their measured mean size, and 92% of the 1754 of a power of ten or more had the right sign. Within one oxidation state, the 2708 changes were off by 67% of their measured mean size, and 92% of the 1736 of a power of ten or more had the right sign. The check of ωB97M-V, whose marks were 2 powers of ten, 50% and 85%, was missed. For the 270 with a ligand that we class, like this one, as binding by one donor, the mean error was +0.3, with a standard deviation of 1.9. For the 7 with this case's charges, the mean error was +0.3, with a standard deviation of 2.8. For the 24 with this ligand, the mean error was +0.9, with a standard deviation of 1.7. Too few have this ion to give an error for those.", "scatter": "Independent searches of one solute's outer waters scatter by about 6 kJ/mol, which here is a standard deviation of about 1.5 in the value.", "log₁₀ K of binding": {"ωB97M-V": 0.2, "PBE0-D3(BJ)": 0.6, "r²SCAN-D4": -0.2}, "agreement": "The 3 methods differ in sign, and span 0.8. They share the structures and the model of the water, whose errors aren't in that spread."}, {"model": "with no outer waters", "equation": "[Au(HSO₄)(OH)(H₂O)₂]⁺ + SO₄²⁻ ⇌ [Au(SO₄)₂(H₂O)₂]⁻ + H₂O", "known_error": "Against 553 binding constants that were measured, or follow from measured constants, ωB97M-V's values with no outer waters were 9.3 powers of ten off on average (185% of their mean size), with a mean error of +9.3. The other methods' average misses were: PBE0-D3(BJ) 10.0, r²SCAN-D4 10.1, LC-ωPBE-D3(BJ) 10.4, CCSD(T) 9.1 (on 188). Between like-charged cases that differ only in the ion or the ligand, the 2741 changes were off by 121% of their measured mean size, and 93% of the 1754 of a power of ten or more had the right sign. Within one oxidation state, the 2708 changes were off by 120% of their measured mean size, and 93% of the 1736 of a power of ten or more had the right sign. The check of ωB97M-V, whose marks were 2 powers of ten, 50% and 85%, was missed. For the 270 with a ligand that we class, like this one, as binding by one donor, the mean error was +6.9, with a standard deviation of 5.1. For the 7 with this case's charges, the mean error was +9.1, with a standard deviation of 3.3. For the 24 with this ligand, the mean error was +8.6, with a standard deviation of 3.5. Too few have this ion to give an error for those.", "log₁₀ K of binding": {"ωB97M-V": 17.9, "PBE0-D3(BJ)": 20.1, "r²SCAN-D4": 21.6, "LC-ωPBE-D3(BJ)": 18.3, "CCSD(T)": 19.4}, "agreement": "The 5 methods agree in sign, and span 3.7, or 21% of ωB97M-V's value. They share the structures and the model of the water, whose errors aren't in that spread.", "in_another_continuum": {"ωB97M-V in C-PCM": 26.2}}], "free_energy's_parts_kJ_per_mol": {"ωB97M-V energy in a vacuum": -1176.9, "ωB97M-V SMD solvation": 1060.5, "B3LYP-D4 nuclear motion, with spin and symmetry": 14.3, "total with no outer waters": -102.2, "ωB97M-V change to the model with outer waters": 100.8, "total with 12 outer waters": -1.3}, "species": [{"species": "[Au(HSO₄)(OH)(H₂O)₂]⁺", "spin": "singlet", "spins_tried": ["singlet"], "coordination_number": 4, "shape": "square planar", "opposite_each_other": ["H₂O and OH", "H₂O and sulfuryl O of HSO₄"], "bonds_to_the_centre": [{"donor": "sulfuryl O of HSO₄", "B3LYP-D4_lengths_Å": [1.993], "ωB97M-V_bond_orders": [0.46]}, {"donor": "OH", "B3LYP-D4_lengths_Å": [1.96], "ωB97M-V_bond_orders": [0.58]}, {"donor": "H₂O", "B3LYP-D4_lengths_Å": [2.039, 2.064], "ωB97M-V_bond_orders": [0.34, 0.29]}], "ωB97M-V_charges_e": {"Au": 1.53, "HSO₄": -0.7, "H₂O, on average": 0.26, "OH": -0.36}, "the_ligands'_movable_protons_are_on": {"sulfuryl O": 1}, "most_positive_proton": {"on": "O", "ωB97M-V_charge_e": 0.473, "B3LYP-D4_bond_length_Å": 0.98}, "ωB97M-V_levels_eV": {"highest filled": -11.469, "lowest empty": -2.203}, "ωB97M-V_dipole_D": 22.73, "ωB97M-V_SMD_solvation_energy_kJ_per_mol": -489.7, "CCSD_T1_diagnostic": 0.0186, "B3LYP-D4_zero_point_energy_kJ_per_mol": 248.7, "symmetry_number": 1, "searched": {"relaxations by the learned potential": 220, "constitutions ranked by DFT": 11, "forms that DFT began to relax": 9}, "other_forms": [{"form": "[Au(SO₄)(H₂O)₂]⁺", "spin": "singlet", "shape": "square planar", "donors": {"sulfuryl O of SO₄": 2, "H₂O": 2}, "free_energy_above_it_with_no_outer_waters_kJ_per_mol": {"ωB97M-V": 8.9, "PBE0-D3(BJ)": 9.6, "r²SCAN-D4": 11.1, "LC-ωPBE-D3(BJ)": 9.6}}], "its_clusters_with_outer_waters": [{"its_form_in_this_cluster": {"form": "[Au(SO₄)(H₂O)₃]⁺", "spin": "singlet", "shape": "square planar", "donors": {"sulfuryl O of SO₄": 1, "H₂O": 3}}, "hydrogen_bonds_given_to_the_outer_waters": 5, "hydrogen_bonds_taken_from_them": 1, "ωB97M-V_charge_on_them_e": 0.7, "B3LYP-D4_bonds_to_the_centre_Å": {"sulfuryl O of SO₄": [2.0], "H₂O": [1.99, 2.008, 2.016]}, "ωB97M-V_chemical_potential_less_that_with_no_outer_waters_kJ_per_mol": -96.2}]}, {"species": "SO₄²⁻", "spin": "singlet", "ωB97M-V_most_negative_donor's_charge_e": -1.14, "ωB97M-V_levels_eV": {"highest filled": -9.054, "lowest empty": 1.174}, "ωB97M-V_dipole_D": 0.01, "ωB97M-V_SMD_solvation_energy_kJ_per_mol": -984.4, "CCSD_T1_diagnostic": 0.0166, "B3LYP-D4_zero_point_energy_kJ_per_mol": 39.5, "symmetry_number": 12, "searched": {"relaxations by the learned potential": 176, "constitutions ranked by DFT": 1, "forms that DFT began to relax": 1}, "its_clusters_with_outer_waters": [{"hydrogen_bonds_given_to_the_outer_waters": 0, "hydrogen_bonds_taken_from_them": 10, "ωB97M-V_charge_on_them_e": -0.57, "ωB97M-V_chemical_potential_less_that_with_no_outer_waters_kJ_per_mol": -30.4}, {"hydrogen_bonds_given_to_the_outer_waters": 0, "hydrogen_bonds_taken_from_them": 9, "ωB97M-V_charge_on_them_e": -0.55, "ωB97M-V_chemical_potential_less_that_with_no_outer_waters_kJ_per_mol": -24.2}, {"hydrogen_bonds_given_to_the_outer_waters": 0, "hydrogen_bonds_taken_from_them": 10, "ωB97M-V_charge_on_them_e": -0.57, "ωB97M-V_chemical_potential_less_that_with_no_outer_waters_kJ_per_mol": -30.1}]}, {"species": "[Au(SO₄)₂(H₂O)₂]⁻", "spin": "singlet", "spins_tried": ["singlet"], "coordination_number": 4, "shape": "square planar", "opposite_each_other": ["H₂O and sulfuryl O of SO₄", "H₂O and sulfuryl O of SO₄"], "bonds_to_the_centre": [{"donor": "sulfuryl O of SO₄", "B3LYP-D4_lengths_Å": [1.989, 1.99], "ωB97M-V_bond_orders": [0.48, 0.48]}, {"donor": "H₂O", "B3LYP-D4_lengths_Å": [2.046, 2.047], "ωB97M-V_bond_orders": [0.34, 0.34]}], "ωB97M-V_charges_e": {"Au": 1.5, "SO₄, on average": -1.41, "H₂O, on average": 0.16}, "most_positive_proton": {"on": "O", "ωB97M-V_charge_e": 0.458, "B3LYP-D4_bond_length_Å": 0.977}, "ωB97M-V_levels_eV": {"highest filled": -10.445, "lowest empty": -1.982}, "ωB97M-V_dipole_D": 20.71, "ωB97M-V_SMD_solvation_energy_kJ_per_mol": -382.8, "CCSD_T1_diagnostic": 0.0188, "B3LYP-D4_zero_point_energy_kJ_per_mol": 225.3, "symmetry_number": 2, "searched": {"relaxations by the learned potential": 616, "constitutions ranked by DFT": 24, "forms that DFT began to relax": 15}, "other_forms": [{"form": "[Au(HSO₄)(SO₄)(OH)(H₂O)]⁻", "spin": "singlet", "shape": "square planar", "donors": {"sulfuryl O of SO₄": 1, "sulfuryl O of HSO₄": 1, "H₂O": 1, "OH": 1}, "the_ligands'_movable_protons_are_on": {"sulfuryl O": 1}, "free_energy_above_it_with_no_outer_waters_kJ_per_mol": {"ωB97M-V": -2.4, "PBE0-D3(BJ)": 2.0, "r²SCAN-D4": 3.9, "LC-ωPBE-D3(BJ)": -1.3}}, {"form": "[Au(HSO₄)(SO₄)(OH)]⁻", "spin": "singlet", "shape": "square planar", "donors": {"sulfuryl O of SO₄": 2, "sulfuryl O of HSO₄": 1, "OH": 1}, "the_ligands'_movable_protons_are_on": {"sulfuryl O": 1}, "free_energy_above_it_with_no_outer_waters_kJ_per_mol": {"ωB97M-V": 1.4, "PBE0-D3(BJ)": 3.6, "r²SCAN-D4": 6.6, "LC-ωPBE-D3(BJ)": 3.0}}], "B3LYP-D4_harmonic_wavenumbers_cm⁻¹": "21 31 56 67 87 144 172 179 210 262 280 283 296 421 425 430 463 483 489 494 505 555 558 598 602 646 660 771 788 862 878 987 990 1093 1097 1169 1172 1223 1223 1580 1588 2708 2715 3695 3706", "B3LYP-D4_atoms_Å": "Au 0.000 0.000 0.000; O 0.556 -1.695 0.881; S 0.211 -1.929 2.422; O 0.804 -3.224 2.691; O -1.234 -1.867 2.564; O 0.889 -0.827 3.149; O -0.863 -1.136 -1.386; S -0.512 -0.892 -2.925; O -0.932 0.502 -3.208; O 0.922 -1.070 -3.081; O -1.335 -1.874 -3.603; O 0.869 1.098 1.493; O -0.569 1.696 -0.995; H 0.937 0.465 2.297; H 0.145 2.363 -1.006; H 0.306 1.852 1.756; H -0.740 1.407 -1.964", "forms_compared_with_outer_waters": {"about": "Each is from its own search, and as DFT left it. Their free energies are by ωB97M-V and the learned potential's vibrations, and are unsure by about 10 kJ/mol. ", "forms": [{"form": "[Au(SO₄)₂(H₂O)₂]⁻", "spin": "singlet", "shape": "square planar", "donors": {"sulfuryl O of SO₄": 2, "H₂O": 2}, "free_energy_kJ_per_mol": 0}, {"form": "[Au(HSO₄)(SO₄)(OH)(H₂O)]⁻", "spin": "singlet", "shape": "square planar", "donors": {"sulfuryl O of SO₄": 1, "sulfuryl O of HSO₄": 1, "H₂O": 1, "OH": 1}, "the_ligands'_movable_protons_are_on": {"sulfuryl O": 1}, "free_energy_kJ_per_mol": 19}]}, "its_clusters_with_outer_waters": [{"hydrogen_bonds_given_to_the_outer_waters": 2, "hydrogen_bonds_taken_from_them": 7, "ωB97M-V_charge_on_them_e": 0.06, "B3LYP-D4_bonds_to_the_centre_Å": {"sulfuryl O of SO₄": [2.0, 2.0], "H₂O": [2.015, 2.018]}, "ωB97M-V_chemical_potential_less_that_with_no_outer_waters_kJ_per_mol": -32.7}], "the_first_cluster's_B3LYP-D4_atoms_Å": "Au 0.000 0.000 0.000; O 0.117 -1.788 0.889; S -0.004 -2.007 2.440; O 0.312 -3.419 2.600; O -1.351 -1.645 2.858; O 1.018 -1.121 3.053; O -0.565 -1.060 -1.599; S 0.202 -0.823 -2.961; O -0.098 0.555 -3.375; O 1.632 -1.010 -2.691; O -0.358 -1.831 -3.847; O 0.592 1.066 1.605; O -0.173 1.747 -0.995; H 0.870 0.420 2.309; H 0.730 2.324 -0.891; H -0.198 1.670 2.011; H -0.233 1.516 -1.965; O 5.043 0.216 0.090; H 4.482 -0.254 0.761; H 5.582 0.855 0.580; O 1.953 3.005 -0.863; H 2.570 2.311 -1.255; H 2.234 3.120 0.059; O 3.499 -1.419 1.564; H 2.705 -1.227 2.099; H 3.169 -1.877 0.753; O 1.214 -4.712 0.225; H 1.708 -5.511 0.467; H 0.910 -4.334 1.076; O -1.246 2.396 2.591; H -0.918 3.217 2.991; H -1.532 1.806 3.355; O 3.420 1.096 -1.939; H 2.812 0.363 -2.166; H 4.003 0.755 -1.218; O 0.591 -1.585 7.628; H 1.132 -1.312 8.387; H -0.301 -1.694 7.995; O 5.521 -2.215 -1.347; H 4.602 -2.518 -1.187; H 5.549 -1.350 -0.892; O -1.860 0.637 4.469; H -1.012 0.566 4.976; H -1.833 -0.163 3.905; O 0.643 0.239 5.523; H 0.633 -0.400 6.271; H 0.867 -0.293 4.734; O 2.817 -2.707 -0.767; H 2.310 -2.178 -1.415; H 2.235 -3.453 -0.488; O -3.170 -2.031 -4.168; H -3.348 -1.853 -5.104; H -2.198 -1.954 -4.085"}], "run_times": ["a search by a learned potential (OrbMol-v2, with a cheap continuum), with single points and forces by B3LYP-D4 in C-PCM water in PySCF, 2 runs (18 to 20 atoms): 168 to 314 s each on 16 vCPUs (AMD EPYC, Intel Xeon).", "relaxation of the likeliest forms by B3LYP-D4 in C-PCM water, in PySCF, 2 runs (15 to 17 atoms): 666 to 816 s each on 8 vCPUs (AMD EPYC, Intel Xeon).", "a search by a learned potential (OrbMol-v2, with a cheap continuum), with single points by B3LYP-D4 in C-PCM water in PySCF, 2 runs (3 to 5 atoms): 18 to 42 s each on 8 vCPUs (AMD EPYC).", "relaxation of the likeliest forms by B3LYP-D4 in C-PCM water, in PySCF, 2 runs (3 to 5 atoms): 17 to 28 s each on 4 vCPUs (AMD EPYC).", "vibrations by B3LYP-D4 in C-PCM water, in PySCF, 2 runs (3 to 5 atoms): 5 to 33 s each on 4 vCPUs (AMD EPYC).", "def2-TZVPD single points in PySCF, in four functionals in SMD water, and in ωB97M-V also in C-PCM and a vacuum, 11 runs (3 to 17 atoms): 11 to 1,001 s each on 4 vCPUs (AMD EPYC, Intel Xeon).", "vibrations by B3LYP-D4 in C-PCM water, in PySCF, 5 runs (12 to 17 atoms): 209 to 581 s each on 16 vCPUs (AMD EPYC, Intel Xeon).", "a search of outer waters by a learned potential (OrbMol-v2, with a cheap continuum), 6 runs (41 to 53 atoms): 596 to 1,242 s each on 32 vCPUs (AMD EPYC, Intel Xeon).", "relaxation with outer waters by B3LYP-D4 in C-PCM water, in PySCF, 4 runs (41 to 51 atoms): 546 to 1,161 s each on 16 vCPUs (AMD EPYC, Intel Xeon).", "vibrations with outer waters by B3LYP-D4 in C-PCM water, in PySCF, 8 runs (41 to 53 atoms): 1,433 to 2,465 s each on 32 vCPUs (AMD EPYC, Intel Xeon).", "def2-TZVPD single points in PySCF, in three functionals in SMD water, 4 runs (41 to 51 atoms): 486 to 1,611 s each on 16 vCPUs (AMD EPYC).", "a search by a learned potential (OrbMol-v2, with a cheap continuum and a closed-shell stand-in for the centre), with single points and forces by B3LYP-D4 in C-PCM water in PySCF (20 atoms): 589 s on 16 vCPUs (Intel Xeon).", "relaxation of the likeliest forms by B3LYP-D4 in C-PCM water, in PySCF (20 atoms): 881 s on 16 vCPUs (AMD EPYC).", "relaxation with outer waters by B3LYP-D4 in C-PCM water, in PySCF, 4 runs (53 atoms): 1,008 to 2,053 s each on 32 vCPUs (AMD EPYC, Intel Xeon).", "a search of outer waters by a learned potential (OrbMol-v2, with a cheap continuum), with a closed-shell stand-in for the centre, 2 runs (53 atoms): 727 to 767 s each on 32 vCPUs (Intel Xeon).", "def2-TZVPD single points in PySCF, in three functionals in SMD water, 2 runs (53 atoms): 1,471 to 1,638 s each on 32 vCPUs (AMD EPYC, Intel Xeon)."]}